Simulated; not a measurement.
{"formula": "AgScP2S6", "space_group": "P-31c", "property": "point defect", "of": {"defect": "Sc vacancy"}, "method": {"name": "DD-RSH-CAM supercell at one k-point, with the atoms held where r²SCAN+rVV10 left them after a search in PBEsol, and corrected for its size", "program": "VASP 6.6.1, with our DFT code for the band gap and the permittivities, and pydefect 0.10.1 for the correction", "known_error": "This sort of defect wasn't checked systematically, but donors' levels deeper than 0.1 eV were 0.4 eV from measured ones on average, and anion vacancies' 0.2 eV."}, "notes": ["Charges from +3 to −3 were calculated, in a supercell of 60 atoms whose images lie 10.7 Å apart. There, at one mean-value k-point, away from Γ, VASP relaxed 23 defect structures with PBEsol, and then, with r²SCAN+rVV10, the best at each charge that the defect held. A relaxation stops, often at its first step in the second functional, once it is predicted to gain under 4 meV more in the first or 8 meV in the second, and that gain is counted. One that runs out of steps may have up to 50 meV left. The size correction (after Kumagai and Oba) uses a static permittivity of 5.4 to 12.4 by axis.", "The remaining notes are on the crystal's structure and ground state.", "r²SCAN+rVV10 puts Cu's and Ag's filled d levels too high, so such a compound's gap is typically 0.6 to 1.1 eV too narrow, and can close."], "caution": "Some of these results are doubtful; see the notes after them.", "structure": {"cell": {"a": 6.163, "c": 12.914}, "sites": [["Ag", "2c", "1/3", "2/3", 0.25], ["Sc", "2a", 0, 0, 0.25], ["P", "4f", "1/3", "2/3", 0.6644], ["S", "12i", 0.0303, 0.3383, 0.6209]], "relaxed_in": "r²SCAN+rVV10", "starting_structure": "a measured one from the Crystallography Open Database"}, "values": {"stable_charges": null, "transition_levels": null}, "ground_state": {"method": "r²SCAN+rVV10", "program": "our DFT code", "energy_above_hull_meV_per_atom": 0, "magnetic_order": "none"}, "notes_on_the_results": {"notes": ["VASP then ran DD-RSH-CAM on seven of the defect's structures and on the perfect cell, with the atoms held. Those are the states that were stable in r²SCAN or might become so, and the hybrid hasn't tested any other charge. The valence-band top is the perfect cell's highest level, moved by r²SCAN's step from its k-point to the true top, and the gap of 3.6 eV is DD-RSH-CAM's by our DFT code. DD-RSH-CAM's share of exact exchange falls from 100% at short range to 16% at long range, which is the inverse of the crystal's electronic permittivity, and is half way between at 0.4 Å.", "Its levels in DD-RSH-CAM aren't settled, since at a charge of +1 a carrier has a wide orbital, which in so small a cell gains up to 0.3 eV too much by exchange with itself.", "Counting from the valence-band top, the study from r²SCAN+rVV10's energies, in HSE06's gap of 3.0 eV, has (0/−1) not settled; (−1/−2) unsettled at 1.49 eV; (−2/−3) at 2.09 eV. That puts (−2/−3) 0.87 eV below HSE06's conduction-band bottom. That study's energy at a charge of −2 isn't plain r²SCAN's, whose self-interaction tends to spread a carrier. The trapped hole's energy is taken from its orbital, as calculated in the same structure without that carrier.", "These further numbers aren't settled. By DD-RSH-CAM's own states, at +1, 0, −1, −2 and −3, (+1/0) lies 0.01 eV above the valence-band top, (0/−1) lies 0.98 eV above the valence-band top, (−1/−2) lies 1.57 eV above the valence-band top and (−2/−3) lies 1.38 eV below the conduction-band bottom. The energy of so spread a hole depends on the cell. At its one k-point, the perfect crystal's highest filled level lies 0.04 eV below the valence-band top, and the hole gains up to 0.27 eV by exchange with itself."]}, "run_times": {"this_property": ["Our DFT code, r²SCAN DFPT permittivity and Born charges with their ground state (20 atoms, 48 k-points, further k-points of its own for the field's response): 28 s on 16 vCPUs (AMD EPYC).", "Our DFT code, RPA@r²SCAN dielectric matrix at one q-point with its ground state (20 atoms, 4 k-points, 1,772 empty bands, 150 eV screening cutoff): 67 s on 16 vCPUs (AMD EPYC).", "Our DFT code, DD-RSH-CAM single point (20 atoms, 32 k-points): 73 s on 16 vCPUs (AMD EPYC).", "Our DFT code, DD-RSH-CAM's screened stand-in single point with band energies (20 atoms, 32 k-points, bands at 4 k-points): 2.3 min on 16 vCPUs (AMD EPYC).", "Our DFT code, r²SCAN single point, 2 runs (20 atoms): 9 s (32 k-points) and 14 s (108 k-points) on 4 vCPUs (AMD EPYC).", "Our DFT code, r²SCAN single point with band energies, 3 runs (20 atoms, 32 k-points): from 7 s (bands at 31 k-points) to 9 s (bands at 26 k-points) on 16 vCPUs (AMD EPYC), summing to 24 s.", "Our DFT code, r²SCAN single point with band energies (20 atoms, 75 k-points, bands at 4 k-points): 10 s on 4 vCPUs (AMD EPYC).", "Our DFT code, HSE06 single point with band energies (20 atoms, 32 k-points, bands at 4 k-points): 1.7 min on 16 vCPUs (AMD EPYC).", "Our DFT code, r²SCAN DFPT Γ-point phonons, permittivity and Born charges with their ground state (20 atoms, 48 k-points, further k-points of its own for the field's response): 64 s on 16 vCPUs (AMD EPYC).", "pydefect, finite-size charge corrections, 46 runs: 2 to 6 s each on 4 vCPUs (AMD EPYC), summing to 2.3 min.", "Its runs, timed or not, include those on the perfect crystal, and the semilocal search for the defect's structures."]}}